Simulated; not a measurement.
{"formula": "MgZrN2", "space_group": "R-3m", "property": "point defect", "of": {"defect": "interstitial Zr"}, "method": {"name": "DD-RSH-CAM supercell at one k-point, with the atoms held where r²SCAN left them after a search in PBEsol, and corrected for its size", "program": "VASP 6.6.1, with our DFT code for the band gap and the permittivities, and pydefect 0.10.1 for the correction"}, "notes": ["Charges from +4 to −2 were calculated, in a supercell of 60 atoms whose images lie 9.6 Å apart. There, at one mean-value k-point, away from Γ, VASP relaxed 22 defect structures with PBEsol, and then, with r²SCAN, the best at each charge that the defect held. A relaxation stops, often at its first step in the second functional, once it is predicted to gain under 4 meV more in the first or 8 meV in the second, and that gain is counted. One that runs out of steps may have up to 50 meV left. The size correction (after Kumagai and Oba) uses a static permittivity of 24 to 62 by axis.", "Only its likeliest places were calculated, so a lower one may have been missed.", "The remaining notes are on the crystal's structure and ground state.", "The gap in r²SCAN is typically 20 to 30% too narrow, by our tests."], "caution": "Some of these results are doubtful; see the notes after them.", "structure": {"cell": {"a": 3.214, "c": 15.383}, "sites": [["Mg", "3a", 0, 0, 0], ["Zr", "3b", 0, 0, 0.5], ["N", "6c", 0, 0, 0.2461]], "relaxed_in": "r²SCAN", "starting_structure": "a calculated one from the Alexandria database"}, "values": {"stable_charges": null, "transition_levels": null}, "ground_state": {"method": "r²SCAN", "program": "our DFT code", "energy_above_hull_meV_per_atom": 11, "magnetic_order": "none"}, "notes_on_the_results": {"notes": ["VASP then ran DD-RSH-CAM on two of the defect's structures and on the perfect cell, with the atoms held. Those are the states that were stable in r²SCAN or might become so, with any other spin that lay lowest in PBEsol but that neither of the two could hold, and the hybrid hasn't tested any other charge. The valence-band top is the perfect cell's highest level, moved by r²SCAN's step from its k-point to the true top, and the gap of 2.2 eV is DD-RSH-CAM's by our DFT code. DD-RSH-CAM's share of exact exchange falls from 100% at short range to 13% at long range, which is the inverse of the crystal's electronic permittivity, and is half way between at 0.3 Å. Where a band edge is made of d levels whose shell isn't full, DD-RSH-CAM's gap can be far too wide: by 1 to 3 eV in the monoxides from MnO to NiO (Liu et al., 2020, J. Phys.: Condens. Matter 32, 015502). In our tests it is 0.7 eV too wide in TiO₂, whose shell is empty, and in LiCoO₂, whose cobalt has no moment, it is 6.5 eV where HSE06 gives 4.2.", "Its levels in DD-RSH-CAM aren't settled, since at a charge of +3 a carrier has a wide orbital, which in so small a cell gains up to 0.3 eV too much by exchange with itself.", "Counting from the valence-band top, the study from r²SCAN's energies, in HSE06's gap of 2.0 eV, has (+3/+2) not settled; (+2/+1) not settled; (+1/0) not settled. Not all of that study's levels are settled.", "These further numbers aren't settled. By DD-RSH-CAM's own states, at +3 and +2, the charge is +3 throughout the gap. The energy of so spread an electron depends on the cell. At its one k-point, the perfect crystal's lowest empty level lies 1.02 eV above the conduction-band bottom, and the electron gains up to 0.27 eV by exchange with itself.", "The remaining notes are on the crystal's structure and ground state.", "The crystal lies 11 meV per atom above another structure of this formula, one from the Materials Project in space group I4_1/amd."], "on_the_method": {"known_error": "This sort of defect wasn't checked systematically, but donors' levels deeper than 0.1 eV were 0.4 eV from measured ones on average, and anion vacancies' 0.2 eV."}}, "run_times": {"this_property": ["Our DFT code, r²SCAN DFPT permittivity and Born charges with their ground state (4 atoms, 338 k-points, further k-points of its own for the field's response): 17 s on 4 vCPUs (AMD EPYC).", "Our DFT code, RPA@r²SCAN dielectric matrix at one q-point with its ground state (4 atoms, 16 k-points, 412 empty bands, 150 eV screening cutoff): 3 s on 4 vCPUs (Intel Xeon).", "Our DFT code, DD-RSH-CAM single point (4 atoms, 432 k-points): 12 s on 16 vCPUs (AMD EPYC).", "Our DFT code, DD-RSH-CAM's screened stand-in single point with band energies (4 atoms, 432 k-points, bands at 2 k-points): 28 s on 16 vCPUs (AMD EPYC).", "Our DFT code, r²SCAN single point (4 atoms, 196 k-points): 5 s on 4 vCPUs (AMD EPYC).", "Our DFT code, HSE06 single point with band energies (4 atoms, 432 k-points, bands at 2 k-points): 21 s on 16 vCPUs (AMD EPYC).", "Our DFT code, r²SCAN single point with band energies (4 atoms, 500 k-points, bands at 4 k-points): 5 s on 4 vCPUs (AMD EPYC).", "Our DFT code, r²SCAN DFPT Γ-point phonons, permittivity and Born charges with their ground state (4 atoms, 338 k-points, further k-points of its own for the field's response): 26 s on 4 vCPUs (AMD EPYC).", "pydefect, finite-size charge corrections, 29 runs: 2 to 4 s each on 4 vCPUs, summing to 66 s.", "Its runs, timed or not, include those on the perfect crystal, and the semilocal search for the defect's structures."]}}